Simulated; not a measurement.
{"formula": "KEuMnH6", "space_group": "F-43m", "property": "effective masses", "method": {"name": "r²SCAN without spin–orbit coupling or phonons, as the bare bands' conductivity masses, averaged over each edge's carriers at 300 K", "program": "The DFT code and BoltzTraP2 26.3.1", "known_error": "We have no test on magnets or on bands as narrow as its holes', whose masses depend strongly on the functional, and whose real carriers often hop as small polarons."}, "notes": ["The distance to the next band is the least at one k-point, among the states within 0.1 eV of the edge.", "The masses are averaged over magnetic domains.", "A density-of-states mass is that of one band with both spins which would hold as many carriers.", "Spin–orbit coupling on its heavy atoms can change the masses markedly.", "The moments are held in their order, which a real crystal may have lost at 300 K. Another order, even of nearly the same energy, can halve or double a heavy mass.", "Values are capped at 50 mₑ. A heavier mass is only rough, and the interpolation's noise can make it far too light.", "r²SCAN puts europium's filled 4f states too high, so the holes here may be theirs where a real crystal's aren't.", "The remaining notes are on the crystal's structure and ground state.", "r²SCAN can make the volume of a compound of divalent Eu 5% too small.", "r²SCAN puts europium's filled 4f states too high, so the real gap may be much wider than r²SCAN's.", "r²SCAN can choose the wrong magnetic order, or give one to a crystal that really has none."], "caution": "Some of these results are doubtful; see the notes after them.", "values": {"electron_mass_mₑ": 1.2, "electron_density_of_states_mass_mₑ": 0.73, "effective_density_of_conduction_states_at_300_K_per_cm3": 1.6e+19, "conduction_bottom_at": "X", "distance_to_the_next_conduction_band_of_its_spin_eV": 0.58, "distance_to_the_conduction_bottom_of_the_other_spin_eV": 0.54, "hole_mass_mₑ": "over 50", "hole_density_of_states_mass_mₑ": 33, "effective_density_of_valence_states_at_300_K_per_cm3": 4.6e+21, "valence_top_at": "X", "distance_to_the_next_valence_band_of_its_spin_eV": 0.0, "distance_to_the_valence_top_of_the_other_spin_eV": 1.56}, "structure": {"cell": {"a": 7.561}, "sites": [["K", "4a", 0, 0, 0], ["Eu", "4b", 0.5, 0.5, 0.5], ["Mn", "4c", 0.25, 0.25, 0.25], ["H", "24g", 0.0314, 0.25, 0.25]], "relaxed_in": "r²SCAN", "starting_structure": "a calculated one, made by putting other elements into a structure from the Materials Project or the Crystallography Open Database and relaxing it with the learned potential PET-OMat"}, "ground_state": {"method": "r²SCAN", "program": "dft", "energy_above_hull_meV_per_atom": 31, "magnetic_order": "ferrimagnetic"}, "notes_on_the_results": {"notes": ["Holes, whose edge lies at X: 94 mₑ in all directions. Their density-of-states mass, that of one band with both spins which would hold as many carriers as all their valleys do, is 32.5 mₑ. At the edge's own wavevector, the next band of its spin lies 0.04 eV lower. Among the states within 0.1 eV of the edge, that vertical distance falls to zero. The other spin's edge lies about 1.56 eV lower.", "The gap of these bands, 0.13 eV, is well under HSE06's, 1.90, so their edges may be other states than the real ones, or have other shapes.", "The real crystal may be a metal, without these band edges.", "The remaining notes are on the crystal's structure and ground state.", "A distortion to a lower symmetry strains the crystal by up to 1.0% and shifts atoms by up to 0.03 Å, which is averaged out in the structure that is given."]}, "run_times": {"this_property": ["r²SCAN single point with band energies, 5 runs (9 atoms, 7×7×7 k-mesh, spin-polarised): from 7 s (bands at 96 k-points) to 21 s (bands at 320 k-points) on 16 vCPUs, summing to 73 s.", "BoltzTraP2, band interpolation and Boltzmann transport (9 atoms, 9 bands, 251 irreducible k-points): 9 s on 4 vCPUs (AMD EPYC).", "Together these used 20 vCPU-minutes."]}}